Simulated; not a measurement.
{"formula": "C2H8ClNS", "space_group": "P2_1/c", "property": "Bader charges", "method": {"name": "r²SCAN+rVV10, with Bader's analysis of the density", "program": "our DFT code", "known_error": "In our tests on over 100 crystals, our DFT code's and VASP's mean charges of an element differed by 0.01 e in the median, and by about 0.3 e at most, in perchlorates, where our DFT code's match a calculation with all the electrons."}, "notes": ["Sites are numbered by element in the order of the structure's list, and are given only where an element's atoms differ by 0.05 e or more.", "A Bader charge is not an oxidation state: in a salt it's usually smaller, and in an alloy it also counts how the atoms share the space.", "Our own script averages the atoms' charges, and gives any maximum of the density on a bond between two like atoms of a non-metal or metalloid to those atoms.", "The remaining notes are on the crystal's structure and ground state.", "In a crystal of molecules, the gap in r²SCAN+rVV10 was typically 35 to 45% narrower than by G₀W₀ in our tests."], "values": {"mean_charges_e": {"C": 0.12, "H": 0.22, "N": -1.16, "S": -0.08, "Cl": -0.76}, "charges_of_unlike_sites_e": {"C1": 0.32, "C2": -0.08, "H1": 0.08, "H2": 0.06, "H3": 0.06, "H4": 0.08, "H5": 0.03, "H6": 0.49, "H7": 0.48, "H8": 0.48}, "mean_basin_volumes_Å3": {"C": 8.5, "H": 5.1, "N": 12.5, "S": 26.5, "Cl": 33.5}}, "structure": {"cell": {"a": 7.709, "b": 8.264, "c": 8.628, "beta": 102.21}, "sites": [["C", "4e", 0.1738, -0.0089, 0.2098], ["C", "4e", 0.1883, 0.5399, 0.8848], ["H", "4e", 0.0621, 0.5877, 0.9022], ["H", "4e", 0.0644, 0.0743, 0.1663], ["H", "4e", 0.1504, 0.6208, 0.6415], ["H", "4e", 0.2161, 0.0719, 0.4531], ["H", "4e", 0.3091, 0.6912, 0.3853], ["H", "4e", 0.3256, 0.0807, 0.0559], ["H", "4e", 0.3542, 0.1799, 0.2296], ["H", "4e", 0.4494, -0.0031, 0.2192], ["N", "4e", 0.3377, 0.0661, 0.1778], ["S", "4e", 0.3688, 0.6753, 0.9717], ["Cl", "4e", 0.2701, 0.0905, 0.8078]], "relaxed_in": "r²SCAN+rVV10", "starting_structure": "a measured one from the Crystallography Open Database"}, "ground_state": {"method": "r²SCAN+rVV10", "program": "our DFT code", "energy_above_hull_meV_per_atom": 77, "magnetic_order": "none"}, "notes_on_the_results": {"notes": ["The basins leave out 3% of the cell, where the density is under 0.001 electrons per bohr³."]}, "run_times": {"this_property": ["Our DFT code, r²SCAN+rVV10 single point with Bader charges (52 atoms, 80 k-points): 16 s on 16 vCPUs (AMD EPYC)."]}}